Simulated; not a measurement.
{"formula": "CoFe2O4", "space_group": "Imma", "property": "the elastic constants, and the bulk, shear and Young's moduli, in a hybrid", "method": {"name": "small strains in a hybrid, starting from the crystal as relaxed in B3LYP", "program": "dft", "run_in": "B3LYP", "as_run": ["The DFT code strained the relaxed crystal in B3LYP. Its stresses aren't corrected for its coarse k-mesh, since r²SCAN may not hold this insulator's state."], "by_quantity": ["elastic constant C₁₁, elastic constant C₁₂, elastic constant C₁₃, elastic constant C₃₃, elastic constant C₄₄, elastic constant C₆₆: B3LYP; in the model cell's axes, which needn't be the real crystal's"], "in_general": "The crystal is strained slightly along each independent direction, in the hybrid that relaxed it and its own magnetic order. Each cell's atoms are relaxed on a coarse k-mesh, and r²SCAN's change of stress on a fine one corrects for that, except in a magnetic or correlated insulator, or where a strain nearly closes r²SCAN's gap. The moduli are Hill's means at 0 K. The DFT code relaxes the crystal and each strained cell's atoms, and gives the stresses. Our own scripts combine them and fit the constants.", "caveats": ["The real crystal is a cubic spinel that is mostly inverse, with Co and Fe mixed on the octahedral sites. This is an ordered model of the wholly inverse one, in Imma, whose a and b axes lie at 45° to the cube's."]}, "caution": "Some of these results are doubtful; see the notes after them.", "values": {"bulk_modulus_in_GPa": 183, "shear_modulus_in_GPa": 74, "Young's_modulus_in_GPa": 195}, "structure": {"cell": {"a": 5.976, "b": 5.943, "c": 8.47}, "sites": [["Co", "4a", 0, 0, 0], ["Fe", "4c", 0.25, 0.25, 0.25], ["Fe", "4e", 0, 0.25, 0.6195], ["O", "8h", 0, 0.0144, 0.2513], ["O", "8i", 0.244, 0.25, 0.011]], "relaxed_in": "B3LYP", "starting_structure": "a guess, made by putting its elements into the structure of NiFe2O4 from the Materials Project"}, "notes_on_the_results": {"notes": ["The DFT code strained the relaxed crystal in B3LYP. Its stresses aren't corrected for its coarse k-mesh, since r²SCAN may not hold this insulator's state.", "Elastic constants in GPa (atoms relaxed under strains of about 1%, x along a and y in the plane of a and b): C₁₁ = 303, C₁₂ = 110, C₁₃ = 142, C₂₂ = 295, C₂₃ = 144, C₃₃ = 258, C₄₄ = 84.0, C₅₅ = 84.3, C₆₆ = 56.0.", "A polycrystal, by Hill's mean: bulk modulus 183 GPa, shear modulus 73.8 GPa, Young's modulus 195 GPa, Poisson's ratio 0.32."]}, "run_times": {"this_calculation": ["B3LYP relaxation in a fixed cell for the elastic constants, 7 runs (14 atoms, 4×4×4 k-mesh, spin-polarised): from 46 s (1 step) to 2.6 min (5 steps) on 16 vCPUs, summing to 11 min."]}}